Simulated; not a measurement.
{"formula": "Zr4Co2In5", "space_group": "P2/m", "property": "altermagnetism and spin splitting", "method": {"name": "r²SCAN", "program": "dft", "known_error": "Its classing of a given order agreed with a second analysis for all 137 antiferromagnets in our tests, so it is as sure as the calculated order and structure."}, "notes": ["In the calculated order, spins are opposed in all of the Co–Co pairs at 2.60 Å and in none at 3.27 Å. The real crystal's pattern can be another.", "The remaining notes are on the crystal's structure and ground state.", "r²SCAN can give a metal moments that are too large, or that the real one lacks, and can choose the wrong order."], "structure": {"cell": {"a": 7.512, "b": 3.269, "c": 9.125, "beta": 94.74}, "sites": [["Zr", "2m", 0.2963, 0, 0.561], ["Zr", "2m", 0.3179, 0, 0.154], ["Co", "2n", 0.4258, 0.5, 0.3661], ["In", "1b", 0, 0.5, 0], ["In", "2n", 0.0417, 0.5, 0.3307], ["In", "2n", 0.3401, 0.5, 0.8568]], "relaxed_in": "r²SCAN", "starting_structure": "a calculated one from the Materials Project"}, "values": {"is_altermagnet": false, "largest_spin_moment_within_a_sphere_μB": 1.07}, "ground_state": {"method": "r²SCAN", "program": "dft", "energy_above_hull_meV_per_atom": 0, "magnetic_order": "antiferromagnetic"}, "notes_on_the_results": {"notes": ["It isn't an altermagnet, since a translation takes one spin's atoms to the other's, which makes the two spins' bands the same at every k-point. None of the orders that were searched is one."]}}